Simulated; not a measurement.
{"formula": "Ba2CuGa7", "space_group": "P4mm", "property": "electric field gradients and quadrupole couplings", "method": {"name": "r²SCAN", "program": "dft", "known_error": "In our tests on 74 crystals, 83 quadrupole couplings of various elements lay typically 10% from the measured ones, and within 25% four times in five, though small ones can be far off."}, "notes": ["The gradients are for atoms at rest. Vzz is the tensor's principal value of largest size. A coupling is the size of eQVzz/h, for the isotope's tabulated quadrupole moment Q (Stone, IAEA, INDC(NDS)-0833, 2021). A site's number counts its element's sites in the structure's order."], "values": {"sites": {"Ba1": {"Vzz_1e21_V_per_m2": 3.56, "asymmetry": 0.0, "isotope": "137Ba", "quadrupole_coupling_size_MHz": 20.3, "highest_NQR_line_MHz": 10.2}, "Ba2": {"Vzz_1e21_V_per_m2": 5.32, "asymmetry": 0.0, "isotope": "137Ba", "quadrupole_coupling_size_MHz": 30.3, "highest_NQR_line_MHz": 15.2}, "Cu": {"Vzz_1e21_V_per_m2": -1.3, "asymmetry": 0.0, "Vzz_axis": "along c (towards a neighbouring Ga)", "isotope": "63Cu", "quadrupole_coupling_size_MHz": 6.89, "highest_NQR_line_MHz": 3.45}, "Ga1": {"Vzz_1e21_V_per_m2": -2.33, "asymmetry": 0.0, "isotope": "69Ga", "quadrupole_coupling_size_MHz": 9.61, "highest_NQR_line_MHz": 4.81}, "Ga2": {"Vzz_1e21_V_per_m2": 1.14, "asymmetry": 0.0, "isotope": "69Ga", "quadrupole_coupling_size_MHz": 4.71, "highest_NQR_line_MHz": 2.35}, "Ga3": {"Vzz_1e21_V_per_m2": 0.34, "asymmetry": 0.0, "isotope": "69Ga", "quadrupole_coupling_size_MHz": 1.42, "highest_NQR_line_MHz": 0.712}, "Ga4": {"Vzz_1e21_V_per_m2": -5.44, "asymmetry": 0.72, "isotope": "69Ga", "quadrupole_coupling_size_MHz": 22.5, "highest_NQR_line_MHz": 12.2}, "Ga5": {"Vzz_1e21_V_per_m2": -5.68, "asymmetry": 0.07, "isotope": "69Ga", "quadrupole_coupling_size_MHz": 23.5, "highest_NQR_line_MHz": 11.8}}}, "structure": {"cell": {"a": 4.469, "c": 10.907}, "sites": [["Ba", "1a", 0, 0, 0], ["Ba", "1b", 0.5, 0.5, 0.4984], ["Cu", "1a", 0, 0, 0.3683], ["Ga", "1a", 0, 0, 0.6068], ["Ga", "1b", 0.5, 0.5, 0.1197], ["Ga", "1b", 0.5, 0.5, 0.8771], ["Ga", "2c", 0.5, 0, 0.2565], ["Ga", "2c", 0.5, 0, 0.7462]], "relaxed_in": "r²SCAN", "starting_structure": "a calculated one, made by putting other elements into a structure from the Materials Project or the Crystallography Open Database and relaxing it with the learned potential PET-OMat"}, "ground_state": {"method": "r²SCAN", "program": "dft", "energy_above_hull_meV_per_atom": 23, "magnetic_order": "none"}, "notes_on_the_results": {"notes": ["By Löwdin's projections, Cu's d orbitals hold 9.70 electrons, and dxy + dx²−y² − (dxz + dyz)/2 − dz² is −0.02, with z along the axis of Vzz. These counts move charge from anions to cations, so they compare only between sites with like neighbours, and to about 0.03 electron. A positive imbalance makes Vzz more positive, but uneven p orbitals, which aren't counted, often outweigh it.", "At Ba1, Ba2, Ga1, Ga2, Ga3, Ga4 and Ga5, a coarser mesh of k-points may change the gradient by up to a quarter, or by 0.04 × 10²¹ V/m² where it is small."]}, "run_times": {"this_property": ["r²SCAN single point with electric field gradients (10 atoms, 1,960 k-points): 28 s on 16 vCPUs (AMD EPYC).", "r²SCAN single point with electric field gradients (10 atoms, 784 k-points): 49 s on 4 vCPUs (AMD EPYC).", "r²SCAN single point (10 atoms, 384 k-points): 41 s on 4 vCPUs (AMD EPYC).", "Together these used 13 vCPU-minutes."]}}